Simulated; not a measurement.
{"formula": "ZnTiN2", "space_group": "Pna2_1", "property": "shifts of the vibrations at Γ with pressure", "method": {"name": "harmonic modes at Γ, from force constants by perturbation theory in r²SCAN, in cells with 2% less and more volume, with the shape and atoms relaxed", "program": "The DFT code, with our own scripts for the modes and their slopes", "known_error": "In our tests on 14 insulators without moments, half of 62 measured slopes, all under 10 cm⁻¹ per GPa, were met within 0.4, and nine in ten within 1.1."}, "notes": ["A Grüneisen parameter is −d ln ν/d ln V, and a slope is that times the frequency over the bulk modulus, both at zero pressure and 0 K.", "In our tests, two codes' Grüneisen parameters differed by up to 0.15 for lines above 170 cm⁻¹, and mostly by up to 0.4 for those from 90 to 150, and none under 90 was compared. For a line near 90 cm⁻¹ that pressure softens fast, they were −5.9 and −4.4.", "Polar modes are taken at their transverse frequencies.", "The remaining notes are on the crystal's structure and ground state.", "The gap in r²SCAN is typically 20 to 30% too narrow, by our tests."], "caution": "The crystal's structure or ground state is in some doubt; see the notes after the results.", "values": {"highest_mode_slope_cm-1_per_GPa": 3.3, "highest_mode_gruneisen_parameter": 0.74, "least_gruneisen_parameter_of_modes_from_50_cm-1": -0.4, "modes": [{"frequency_cm-1": 124, "symmetry": "B1", "allowed_in": "Raman and infrared", "gruneisen_parameter": -0.4, "slope_cm-1_per_GPa": -0.3, "kinetic_energy_and_motion": "Zn 73%, Ti 15%"}, {"frequency_cm-1": 125, "symmetry": "A1", "allowed_in": "Raman and infrared", "gruneisen_parameter": 0.3, "slope_cm-1_per_GPa": 0.2, "kinetic_energy_and_motion": "Zn 89%"}, {"frequency_cm-1": 129, "symmetry": "A2", "allowed_in": "Raman", "gruneisen_parameter": 0.1, "slope_cm-1_per_GPa": 0.1, "kinetic_energy_and_motion": "Zn 83%"}, {"frequency_cm-1": 136, "symmetry": "A2", "allowed_in": "Raman", "gruneisen_parameter": 0.7, "slope_cm-1_per_GPa": 0.5, "kinetic_energy_and_motion": "Zn 87%"}, {"frequency_cm-1": 154, "symmetry": "B2", "allowed_in": "Raman and infrared", "gruneisen_parameter": 0.6, "slope_cm-1_per_GPa": 0.6, "kinetic_energy_and_motion": "Zn 83%"}, {"frequency_cm-1": 157, "symmetry": "B1", "allowed_in": "Raman and infrared", "gruneisen_parameter": 0.8, "slope_cm-1_per_GPa": 0.7, "kinetic_energy_and_motion": "Zn 83%"}, {"frequency_cm-1": 158, "symmetry": "A1", "allowed_in": "Raman and infrared", "gruneisen_parameter": 0.2, "slope_cm-1_per_GPa": 0.2, "kinetic_energy_and_motion": "Zn 80%"}, {"frequency_cm-1": 171, "symmetry": "B2", "allowed_in": "Raman and infrared", "gruneisen_parameter": 1.24, "slope_cm-1_per_GPa": 1.2, "kinetic_energy_and_motion": "Zn 96%"}, {"frequency_cm-1": 174, "symmetry": "A2", "allowed_in": "Raman", "gruneisen_parameter": 0.58, "slope_cm-1_per_GPa": 0.6, "kinetic_energy_and_motion": "Zn 73%, Ti 20%"}, {"frequency_cm-1": 193, "symmetry": "A1", "allowed_in": "Raman and infrared", "gruneisen_parameter": 0.02, "slope_cm-1_per_GPa": 0.0, "kinetic_energy_and_motion": "Ti 66%, N 18%, Zn 17%"}, {"frequency_cm-1": 201, "symmetry": "A2", "allowed_in": "Raman", "gruneisen_parameter": 0.59, "slope_cm-1_per_GPa": 0.7, "kinetic_energy_and_motion": "Ti 61%, Zn 25%"}, {"frequency_cm-1": 204, "symmetry": "B1", "allowed_in": "Raman and infrared", "gruneisen_parameter": 1.21, "slope_cm-1_per_GPa": 1.4, "kinetic_energy_and_motion": "Zn 51%, Ti 38%"}, {"frequency_cm-1": 206, "symmetry": "A1", "allowed_in": "Raman and infrared", "gruneisen_parameter": 1.14, "slope_cm-1_per_GPa": 1.4, "kinetic_energy_and_motion": "Zn 48%, Ti 41%"}, {"frequency_cm-1": 229, "symmetry": "B2", "allowed_in": "Raman and infrared", "gruneisen_parameter": 1.31, "slope_cm-1_per_GPa": 1.8, "kinetic_energy_and_motion": "Zn 52%, Ti 38%"}, {"frequency_cm-1": 269, "symmetry": "B1", "allowed_in": "Raman and infrared", "gruneisen_parameter": 1.06, "slope_cm-1_per_GPa": 1.7, "kinetic_energy_and_motion": "Ti 55%, Zn 26%, N 20%"}, {"frequency_cm-1": 275, "symmetry": "A2", "allowed_in": "Raman", "gruneisen_parameter": 1.09, "slope_cm-1_per_GPa": 1.8, "kinetic_energy_and_motion": "Ti 60%, N 21%, Zn 19%"}, {"frequency_cm-1": 323, "symmetry": "B2", "allowed_in": "Raman and infrared", "gruneisen_parameter": 1.0, "slope_cm-1_per_GPa": 1.9, "kinetic_energy_and_motion": "Ti 67%, N 23%"}, {"frequency_cm-1": 326, "symmetry": "A1", "allowed_in": "Raman and infrared", "gruneisen_parameter": 0.73, "slope_cm-1_per_GPa": 1.4, "kinetic_energy_and_motion": "Ti 68%, N 23%"}, {"frequency_cm-1": 332, "symmetry": "B1", "allowed_in": "Raman and infrared", "gruneisen_parameter": 1.05, "slope_cm-1_per_GPa": 2.0, "kinetic_energy_and_motion": "Ti 64%, N 22%"}, {"frequency_cm-1": 339, "symmetry": "B2", "allowed_in": "Raman and infrared", "gruneisen_parameter": 0.83, "slope_cm-1_per_GPa": 1.6, "kinetic_energy_and_motion": "Ti 74%, N 19%"}, {"frequency_cm-1": 351, "symmetry": "A2", "allowed_in": "Raman", "gruneisen_parameter": 0.57, "slope_cm-1_per_GPa": 1.2, "kinetic_energy_and_motion": "Ti 68%, N 28%"}, {"frequency_cm-1": 431, "symmetry": "A2", "allowed_in": "Raman", "gruneisen_parameter": 2.01, "slope_cm-1_per_GPa": 5.1, "kinetic_energy_and_motion": "N 87%; stretches Zn–N"}, {"frequency_cm-1": 437, "symmetry": "A1", "allowed_in": "Raman and infrared", "gruneisen_parameter": 2.09, "slope_cm-1_per_GPa": 5.4, "kinetic_energy_and_motion": "N 93%; stretches Zn–N"}, {"frequency_cm-1": 445, "symmetry": "A1", "allowed_in": "Raman and infrared", "gruneisen_parameter": 1.72, "slope_cm-1_per_GPa": 4.5, "kinetic_energy_and_motion": "N 89%; stretches Zn–N"}, {"frequency_cm-1": 451, "symmetry": "B1", "allowed_in": "Raman and infrared", "gruneisen_parameter": 1.91, "slope_cm-1_per_GPa": 5.0, "kinetic_energy_and_motion": "N 91%; stretches Zn–N"}, {"frequency_cm-1": 462, "symmetry": "B2", "allowed_in": "Raman and infrared", "gruneisen_parameter": 1.74, "slope_cm-1_per_GPa": 4.7, "kinetic_energy_and_motion": "N 92%; stretches Zn–N"}, {"frequency_cm-1": 475, "symmetry": "B1", "allowed_in": "Raman and infrared", "gruneisen_parameter": 1.5, "slope_cm-1_per_GPa": 4.2, "kinetic_energy_and_motion": "N 87%; stretches Zn–N"}, {"frequency_cm-1": 477, "symmetry": "A2", "allowed_in": "Raman", "gruneisen_parameter": 1.72, "slope_cm-1_per_GPa": 4.8, "kinetic_energy_and_motion": "N 95%; stretches Zn–N"}, {"frequency_cm-1": 510, "symmetry": "B2", "allowed_in": "Raman and infrared", "gruneisen_parameter": 1.47, "slope_cm-1_per_GPa": 4.4, "kinetic_energy_and_motion": "N 96%; stretches Zn–N"}, {"frequency_cm-1": 546, "symmetry": "B1", "allowed_in": "Raman and infrared", "gruneisen_parameter": 1.44, "slope_cm-1_per_GPa": 4.6, "kinetic_energy_and_motion": "N 77%, Ti 23%; stretches Ti–N and Zn–N"}, {"frequency_cm-1": 552, "symmetry": "A2", "allowed_in": "Raman", "gruneisen_parameter": 1.45, "slope_cm-1_per_GPa": 4.7, "kinetic_energy_and_motion": "N 82%, Ti 18%; stretches Ti–N and Zn–N"}, {"frequency_cm-1": 558, "symmetry": "A1", "allowed_in": "Raman and infrared", "gruneisen_parameter": 1.44, "slope_cm-1_per_GPa": 4.7, "kinetic_energy_and_motion": "N 72%, Ti 28%; stretches Ti–N"}, {"frequency_cm-1": 579, "symmetry": "B2", "allowed_in": "Raman and infrared", "gruneisen_parameter": 1.46, "slope_cm-1_per_GPa": 5.0, "kinetic_energy_and_motion": "N 76%, Ti 24%; stretches Ti–N"}, {"frequency_cm-1": 582, "symmetry": "A1", "allowed_in": "Raman and infrared", "gruneisen_parameter": 1.28, "slope_cm-1_per_GPa": 4.4, "kinetic_energy_and_motion": "N 84%, Ti 16%; stretches Ti–N"}, {"frequency_cm-1": 590, "symmetry": "A2", "allowed_in": "Raman", "gruneisen_parameter": 1.29, "slope_cm-1_per_GPa": 4.5, "kinetic_energy_and_motion": "N 82%, Ti 18%; stretches Ti–N"}, {"frequency_cm-1": 599, "symmetry": "B2", "allowed_in": "Raman and infrared", "gruneisen_parameter": 1.33, "slope_cm-1_per_GPa": 4.7, "kinetic_energy_and_motion": "N 79%, Ti 21%; stretches Ti–N and Zn–N"}, {"frequency_cm-1": 605, "symmetry": "B1", "allowed_in": "Raman and infrared", "gruneisen_parameter": 1.37, "slope_cm-1_per_GPa": 4.9, "kinetic_energy_and_motion": "N 79%, Ti 21%; stretches Ti–N"}, {"frequency_cm-1": 609, "symmetry": "A1", "allowed_in": "Raman and infrared", "gruneisen_parameter": 1.34, "slope_cm-1_per_GPa": 4.8, "kinetic_energy_and_motion": "N 78%, Ti 22%; stretches Ti–N"}, {"frequency_cm-1": 609, "symmetry": "B2", "allowed_in": "Raman and infrared", "gruneisen_parameter": 1.26, "slope_cm-1_per_GPa": 4.5, "kinetic_energy_and_motion": "N 77%, Ti 23%; stretches Ti–N"}, {"frequency_cm-1": 619, "symmetry": "A1", "allowed_in": "Raman and infrared", "gruneisen_parameter": 1.2, "slope_cm-1_per_GPa": 4.4, "kinetic_energy_and_motion": "N 98%; stretches Ti–N and Zn–N"}, {"frequency_cm-1": 637, "symmetry": "B1", "allowed_in": "Raman and infrared", "gruneisen_parameter": 1.2, "slope_cm-1_per_GPa": 4.5, "kinetic_energy_and_motion": "N 84%, Ti 16%; stretches Ti–N and Zn–N"}, {"frequency_cm-1": 641, "symmetry": "A2", "allowed_in": "Raman", "gruneisen_parameter": 1.29, "slope_cm-1_per_GPa": 4.9, "kinetic_energy_and_motion": "N 77%, Ti 23%; stretches Ti–N and Zn–N"}, {"frequency_cm-1": 754, "symmetry": "B1", "allowed_in": "Raman and infrared", "gruneisen_parameter": 0.76, "slope_cm-1_per_GPa": 3.4, "kinetic_energy_and_motion": "N 91%; stretches Ti–N"}, {"frequency_cm-1": 759, "symmetry": "A2", "allowed_in": "Raman", "gruneisen_parameter": 0.88, "slope_cm-1_per_GPa": 3.9, "kinetic_energy_and_motion": "N 92%; stretches Ti–N"}, {"frequency_cm-1": 770, "symmetry": "B2", "allowed_in": "Raman and infrared", "gruneisen_parameter": 0.74, "slope_cm-1_per_GPa": 3.3, "kinetic_energy_and_motion": "N 99%; stretches Ti–N"}], "bulk_modulus_GPa": 170, "percent_change_of_axes_for_1_percent_of_volume": {"a": 0.29, "b": 0.3, "c": 0.4}}, "structure": {"cell": {"a": 5.653, "b": 6.525, "c": 5.189}, "sites": [["Zn", "4a", 0.0867, 0.124, 0], ["Ti", "4a", 0.0835, 0.6258, 0.0008], ["N", "4a", 0.0709, 0.6147, 0.6301], ["N", "4a", 0.0896, 0.1349, 0.6058]], "relaxed_in": "r²SCAN", "starting_structure": "a calculated one from the Materials Project"}, "ground_state": {"method": "r²SCAN", "program": "dft", "energy_above_hull_meV_per_atom": 0, "magnetic_order": "none"}, "notes_on_the_results": {"notes": ["A separate calculation of its harmonic spectrum, by frozen waves, found no imaginary mode at its own wavevectors.", "The remaining notes are on the crystal's structure and ground state.", "Only estimates put some other structures of this formula higher, so one may still be lower. They rest partly on a stored DFT result in the DFT code's r²SCAN, and partly on a structure that a learned potential relaxed, and DFT didn't."]}, "run_times": {"this_property": ["r²SCAN relaxation in a fixed cell, 8 runs (16 atoms, 200 k-points): from 14 s (2 steps) to 28 s (4 steps) on 16 vCPUs (AMD EPYC), summing to 2.7 min.", "r²SCAN DFPT Γ-point phonons with their ground state, 3 runs (16 atoms, 48 k-points): 26 to 57 s each on 16 vCPUs, summing to 2.1 min.", "Together these used 77 vCPU-minutes."]}}